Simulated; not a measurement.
{"step": "Ru(Me-amd)2(CO)2* + O* → Ru(CH3NC(CH3)NCH2)(Me-amd)(CO)2* + OH*", "abbreviations": {"Me-amd": "N,N'-dimethylacetamidinate, C4H9N2"}, "face": "Ru(10-11)", "about": "Part of a network of reactions for the thermal atomic layer deposition of Ru on itself. The slab was cut from the crystal at rev-vdW-DF2's lattice (a = 2.711, c = 4.276 Å), and is 6.5 Å thick, with its lowest 50% of atoms held. In rev-vdW-DF2 its surface energy is 10% above that of the lowest face that was tried, (0001). In rev-vdW-DF2's tests of this slab with Cl, CO and an adatom, a finer k-mesh than the energies' moved an energy of adsorption by up to 0.02 eV (1.0%), a wider cell (where the site was the same) by 0.008 eV (0.4%), and more held layers by 0.09 eV (4.8%), where the percentages are of those energies' mean size.", "method": "Plane-wave PAW DFT in our DFT code. rev-vdW-DF2 made the structures and vibrations, from starts that learned potentials proposed, and r²SCAN+rVV10, optB88-vdW and RPBE are single points on those structures. optB88-vdW is close kin to rev-vdW-DF2, so their agreement shows little, and RPBE has no dispersion, so it binds large fragments too weakly. A star marks what is adsorbed. Each fragment is alone in its cell on a clean face, where a film that grows is crowded and rough. Energies are electronic, with no zero-point energy unless they say so. The slab is Ru96, with its lowest 48 atoms held, in a cell of 1.59 nm² by 25 Å, with a dipole correction. Its k-mesh is 2×2 shifted for structures and 2×2 shifted for energies, which are extrapolated from a Gaussian smearing of 0.2 eV. Each energy had a search for lower electronic states. rev-vdW-DF2's also tested for a magnet, and the other methods have spin only where it found one. Wavenumbers are with the slab held still, so by the reduced mass the stretch of a bond to one of its atoms is too low, by up to about half where that atom is much the lighter. Reactants and products are each at their lowest found, and apart, from runs that aren't among those timed here. For a metal complex that any cycle doses, a whole silane, H2, O2, O3 and N2O, that is only among the forms in which it lands from the gas. Atoms count as bonded within 1.22 times the sum of their covalent radii plus 0.1 Å, and hollows of different stacking aren't told apart.", "search": "The learned potential PET-MAD began 18 scans and 40 guesses with the bonds half made, and refined the lowest, which it also tried at 24 other places. Another learned potential climbed from 32 copies of the lowest tops. DFT tried 3 of the lowest paths, and a lower one may exist. Moves between sites and conformers are taken to be faster than the step. One calculator jumped between all these structures, which is the likely cause of any warning on its trajectory's energy.", "known_errors": ["Against 15 barriers of small molecules on Ru, Rh, Ir and NiAl, derived from measurements (three are those of functionals that match molecular beams, one of them RPBE), the mean absolute error was 0.41 eV (46% of the mean size) in rev-vdW-DF2, 0.50 (55%) in r²SCAN+rVV10, 0.35 (39%) in optB88-vdW and 0.16 (18%) in RPBE. On average rev-vdW-DF2 put the 7 from the gas 0.56 eV (77%) too low, the 5 splittings on the surface 0.29 eV (31%) too low and the 3 recombinations 0.28 eV (22%) too high. In rev-vdW-DF2, 29 differences between them of over 0.2 eV (0.87 on average) were 58% off, and 86% had the right sign. So rev-vdW-DF2 missed our pass mark (0.2 eV and 25%, with differences under 50% off and 85% right in sign). RPBE met it. Trends between faces are barely tested. No measured case had a halogen, a precursor or a large ligand, or was on Mo or a silicide.", "In all 26 whole reactions that were checked against tabulated enthalpies (of metal halides, carbonyls and RuO₄), all four methods put the way from the gaseous precursor to the film too far uphill, by a mean 1.6 to 1.9 eV a molecule (47% to 57% of the mean size). Their spread doesn't show this error, and how it's shared among the steps is unknown.", "A random 162 steps were searched again on PET-MAD alone, about three times as hard and from another seed. In rev-vdW-DF2 its top was over 0.1 eV lower (about 14% of a typical barrier) in 24, and that much higher in 11. Only 10 of the lower ones were converged saddles that lead to the products, and those were at most 0.5 eV lower.", "As a test of the program alone, VASP made r²SCAN+rVV10 single points on the same structures for 1099 steps of smaller fragments without spin. Its barriers differed from our DFT code's by a mean 0.004 eV (0.6% of their mean size), and by at most 0.03."], "outcome": "The top is a saddle that was converged on DFT's forces, with a negative curvature along its mode. DFT relaxations from its two sides gave the structures before and after it. Those could stop at 0.05 eV/Å, so either may be a shelf and no true minimum.", "reaction_energy_eV": {"rev-vdW-DF2": -0.02, "r²SCAN+rVV10": -0.1, "optB88-vdW": 0.14, "RPBE": 0.35, "range": "0.45 eV, 295% of their mean size (0.24 eV without RPBE)", "signs": "differ"}, "in_rev-vdW-DF2": {"apart": {"Ru(Me-amd)2(CO)2*": "Ru to 4 Ru; N to 1 Ru (×3); C to 1 Ru (×2); N to 2 Ru", "O*": "O to 3 Ru", "Ru(CH3NC(CH3)NCH2)(Me-amd)(CO)2*": "Ru to 4 Ru; C to 1 Ru (×4); N to 1 Ru (×2); N to 2 Ru (×2)", "OH*": "O to 3 Ru"}, "along_the_path": {"before": {"eV_against_the_top_on_the_structures_mesh": -0.77, "parting_C2–H3_Å": 1.1, "forming_H3–O36_Å": 2.31, "bonded": "Ru to 2 Ru; N to 1 Ru (×3); N to 2 Ru; C to 1 Ru; C to 2 Ru; O to 1 Ru; O to 2 Ru"}, "top": {"eV_against_the_top_on_the_structures_mesh": 0.0, "parting_C2–H3_Å": 1.35, "forming_H3–O36_Å": 1.27, "bonded": "Ru to 2 Ru; C to 1 Ru (×2); N to 1 Ru (×3); N to 2 Ru; C to 2 Ru; O to 1 Ru; O to 2 Ru"}, "after": {"eV_against_the_top_on_the_structures_mesh": -0.81, "parting_C2–H3_Å": 2.32, "forming_H3–O36_Å": 0.97, "bonded": "Ru to 2 Ru; C to 1 Ru (×2); N to 1 Ru (×3); N to 2 Ru; C to 2 Ru; O to 1 Ru; O to 2 Ru"}}, "at_the_top": {"bonds_to_the_slab_Å": {"Ru1–Ru(s)": [2.69, 2.74], "C2–Ru(s)": [2.33], "N6–Ru(s)": [2.14], "N12–Ru(s)": [2.08], "N21–Ru(s)": [2.11, 2.13], "C22–Ru(s)": [2.21], "N27–Ru(s)": [2.1], "C34–Ru(s)": [2.05, 2.51], "O35–Ru(s)": [2.25], "O36–Ru(s)": [1.99, 2.01]}, "own_bonds_Å": {"C2–H3": 1.35, "Ru1–N6": 2.17, "C2–N6": 1.46, "N6–C7": 1.4, "C7–C8": 1.5, "C7–N12": 1.32, "N12–C13": 1.47, "C17–N21": 1.48, "N21–C22": 1.47, "C22–C23": 1.53, "Ru1–N27": 2.12, "C22–N27": 1.43, "N27–C28": 1.47, "Ru1–C32": 1.87, "C32–O33": 1.17, "Ru1–C34": 1.91, "C34–O35": 1.24}, "bader_charge_e": -1.91, "bader_charges_e": {"Ru1": 0.75, "C2": 0.01, "N6": -1.02, "C7": 0.93, "C8": 0.02, "N12": -1.09, "C13": 0.3, "C17": 0.29, "N21": -0.96, "C22": 0.48, "C23": 0.01, "N27": -0.97, "C28": 0.32, "C32": 0.82, "O33": -1.13, "C34": 0.55, "O35": -1.11, "O36": -0.93}, "work_function_eV": {"clean": 5.2, "with_it": 4.33}, "d_band_centre_of_the_bonded_atoms_when_clean_eV": -1.38, "largest_move_of_a_slab_atom_Å": 0.15, "structure_Å": "Ru1 0.00 0.00 2.24; C2 -3.16 -0.10 2.13; H3 -4.03 -1.00 1.62; H4 -3.61 -0.21 3.13; H5 -2.98 0.99 2.02; N6 -1.95 -0.88 1.91; C7 -1.78 -2.04 2.68; C8 -2.29 -2.05 4.09; H9 -1.60 -2.58 4.76; H10 -3.26 -2.57 4.12; H11 -2.42 -1.03 4.49; N12 -1.30 -3.13 2.12; C13 -1.14 -4.32 2.97; H14 -0.63 -5.10 2.39; H15 -0.54 -4.10 3.87; H16 -2.12 -4.70 3.29; C17 1.94 -2.71 2.70; H18 1.39 -2.13 3.47; H19 2.88 -3.08 3.13; H20 1.34 -3.57 2.39; N21 2.21 -1.88 1.50; C22 2.93 -0.64 1.81; C23 4.16 -0.82 2.70; H24 4.86 0.02 2.61; H25 3.85 -0.90 3.76; H26 4.71 -1.73 2.42; N27 2.08 0.45 2.16; C28 2.59 1.49 3.06; H29 1.92 2.36 2.99; H30 2.58 1.12 4.11; H31 3.61 1.80 2.79; C32 -0.11 0.26 4.10; O33 -0.16 0.47 5.24; C34 -0.65 1.70 1.66; O35 -1.33 2.64 2.11; O36 -4.50 -2.16 1.40; Ru(s) -0.13 1.15 -0.24; Ru(s) 0.74 -1.39 0.06; Ru(s) -3.91 0.74 0.09; Ru(s) -1.85 -0.96 -0.23; Ru(s) -1.05 -3.46 0.08; Ru(s) 2.75 -2.99 -0.22; Ru(s) 2.51 0.72 0.12; Ru(s) -2.15 2.88 0.04; Ru(s) -3.66 -3.04 -0.21; Ru(s) -5.73 -1.35 0.07"}}, "notes": ["Whatever has over nine atoms other than H is in a wider cell than the rest. Each energy is taken against its own cell's clean slab."], "run_times": ["a search for a fragment's poses with the learned potential PET-MAD (131 atoms): 1,609 s on 16 vCPUs (AMD EPYC).", "a search for a step's saddles with the learned potential PET-MAD (132 atoms): 2,418 s on 16 vCPUs (Intel Xeon).", "rev-vdW-DF2 search for a saddle and its ends in our DFT code, with the learned potential PET-MAD choosing the steps, 2 runs (132 atoms): 1,758 to 6,873 s each on 16 vCPUs (Intel Xeon).", "rev-vdW-DF2 relaxation of a slab in our DFT code (96 atoms): 107 s on 16 vCPUs (Intel Xeon).", "rev-vdW-DF2 single point on a slab in our DFT code, with a search for lower electronic states, 3 runs (96 to 132 atoms): 45 to 872 s each on 16 vCPUs (AMD EPYC, Intel Xeon).", "r²SCAN+rVV10 single point on a slab in our DFT code, with a search for lower electronic states, 2 runs (96 to 132 atoms): 422 to 553 s each on 16 vCPUs (Intel Xeon).", "optB88-vdW single point on a slab in our DFT code, with a search for lower electronic states, 2 runs (96 to 132 atoms): 58 to 126 s each on 16 vCPUs (AMD EPYC, Intel Xeon).", "RPBE single point on a slab in our DFT code, with a search for lower electronic states, 2 runs (96 to 132 atoms): 39 to 80 s each on 16 vCPUs (AMD EPYC).", "searches for saddles and their ends with a learned potential, and not DFT (132 atoms): 20 s on one shared H100.", "rev-vdW-DF2 force constants of an adsorbate by finite differences in our DFT code, 6 runs (132 atoms): 1,960 to 3,936 s each on 16 vCPUs (AMD EPYC, Intel Xeon)."]}